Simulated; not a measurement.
{"formula": "Rb2AgCdF6", "space_group": "I4/mmm", "property": "electric field gradients and quadrupole couplings", "method": {"name": "r²SCAN", "program": "dft", "known_error": "In our tests on 74 crystals, none a known magnet or with a U, 83 quadrupole couplings lay typically 10% from the measured ones, but small ones can be far off, and in four salts with nearly degenerate d orbitals Fe's Mössbauer splittings were mostly 1.6 to 3 times too large."}, "notes": ["The gradients are for atoms at rest. Vzz is the tensor's principal value of largest size. A coupling is the size of eQVzz/h, for the isotope's tabulated quadrupole moment Q (Stone, IAEA, INDC(NDS)-0833, 2021). A site's number counts its element's sites in the structure's order.", "The gradients are those of the magnetic state, whose order, uneven filling of the orbitals or slight distortion can give a site a gradient or an asymmetry that the structure's symmetry forbids. Where it makes a site's atoms differ, the largest is given. An NQR line leaves out the hyperfine field of that order, which would split it.", "The remaining notes are on the crystal's structure and ground state.", "r²SCAN can choose the wrong magnetic order, or give one to a crystal that really has none."], "caution": "The crystal's structure or ground state is in some doubt; see the notes after the results.", "values": {"sites": {"Rb": {"Vzz_1e21_V_per_m2": 0.96, "asymmetry": 0.0, "Vzz_axis": "along c", "isotope": "87Rb", "quadrupole_coupling_size_MHz": 3.12, "highest_NQR_line_MHz": 1.56}, "Ag": {"Vzz_1e21_V_per_m2": -19.2, "asymmetry": 0.0}, "Cd": {"Vzz_1e21_V_per_m2": -8.06, "asymmetry": 0.0}, "F1": {"Vzz_1e21_V_per_m2": 7.12, "asymmetry": 0.0}, "F2": {"Vzz_1e21_V_per_m2": 12.6, "asymmetry": 0.01}}}, "structure": {"cell": {"a": 6.117, "c": 9.185}, "sites": [["Rb", "4d", 0, 0.5, 0.25], ["Ag", "2a", 0, 0, 0], ["Cd", "2b", 0, 0, 0.5], ["F", "4e", 0, 0, 0.2659], ["F", "8h", 0.2432, 0.2432, 0]], "relaxed_in": "r²SCAN", "starting_structure": "a calculated one from the Alexandria database"}, "ground_state": {"method": "r²SCAN", "program": "dft", "energy_above_hull_meV_per_atom": 26, "magnetic_order": "antiferromagnetic"}, "notes_on_the_results": {"notes": ["The remaining notes are on the crystal's structure and ground state.", "Without a U, the gap in r²SCAN of a compound with moments on an open d shell can be several times too narrow."]}, "run_times": {"this_property": ["r²SCAN single point with electric field gradients (20 atoms, 108 k-points, spin-polarised): 17 s on 16 vCPUs (Intel Xeon)."]}}